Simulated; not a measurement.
{"formula": "Ba8Bi4OF2", "space_group": "I4/mmm", "property": "lattice thermal conductivity", "of": {"temperature_K": 300}, "method": {"name": "harmonic phonons by finite displacements in r²SCAN+rVV10", "program": "Our DFT code for the forces and phonopy 4.13 for the interpolation, with our own scripts for the force constants and sums", "known_error": "In our tests of r²SCAN, 11 of 136 crystals with a measured structure had an imaginary mode, and in 7 crystals whose lowest mode was at 20i to 73i cm⁻¹, VASP's lay within 9 cm⁻¹ of it."}, "notes": ["Wavevectors q are in the reciprocal axes of the conventional cell.", "The vibrations are calculated without spin–orbit coupling, which can shift them with such heavy atoms.", "The remaining notes are on the crystal's structure and ground state.", "Without spin–orbit coupling, the gap in r²SCAN+rVV10 of a compound of Pb, Bi or Po can be far wider than the real one, as it is in PbTe and Bi₂Te₃.", "With spin–orbit coupling a gap in r²SCAN+rVV10 is usually too narrow, so it needn't be nearer the real one than the gap without."], "values": {"conductivity_W_per_m_K": null}, "structure": {"cell": {"a": 5.23, "c": 38.302}, "sites": [["Ba", "4c", 0, 0.5, 0], ["Ba", "4d", 0, 0.5, 0.25], ["Ba", "4e", 0, 0, 0.0836], ["Ba", "4e", 0, 0, 0.3404], ["Bi", "4e", 0, 0, 0.1787], ["Bi", "4e", 0, 0, 0.4329], ["O", "2a", 0, 0, 0], ["F", "4e", 0, 0, 0.2714]], "relaxed_in": "r²SCAN+rVV10", "starting_structure": "a calculated one, made by putting other elements into a structure from the Materials Project or the Crystallography Open Database and relaxing it with the learned potential PET-OMat"}, "ground_state": {"method": "r²SCAN+rVV10", "program": "our DFT code", "energy_above_hull_meV_per_atom": 7, "magnetic_order": "none"}, "notes_on_the_results": {"notes": ["No conductivity was calculated, since the Boltzmann equation needs every phonon to be real.", "There are imaginary modes at 4 of the 4 wavevectors that were calculated. The lowest calculated mode is 84i cm⁻¹ at q = (1/2, 0, 1/2). It has 59% of its kinetic energy on O and 35% on Ba, and moves the atoms mostly along c. O moves furthest. So the crystal would distort at 0 K, unless zero-point motion prevents it. Heat can make such a structure stable, which harmonic phonons can't show."]}, "run_times": {"this_property": ["Our DFT code, r²SCAN+rVV10 single point, 48 runs: from 14 s (15 atoms, 200 k-points) to 3.5 min (30 atoms, 100 k-points) on 16 vCPUs (AMD EPYC), summing to 85 min.", "Our DFT code, r²SCAN DFPT permittivity and Born charges with their ground state (15 atoms, 81 k-points, 200-point k-mesh for the density and further k-points of its own for the field's response): 84 s on 16 vCPUs (AMD EPYC).", "phonopy, phonon spectrum and thermal properties from given force constants (15 atoms): 2 s on 4 vCPUs (AMD EPYC).", "phonopy, phonon density of states from given force constants (15 atoms): 2 s on 4 vCPUs (AMD EPYC).", "Together these used 23 vCPU-hours."]}}